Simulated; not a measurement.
{"formula": "CaCoZn2Ga", "space_group": "P4/mmm", "property": "optical response and colour of a metal", "method": {"name": "r²SCAN", "program": "dft", "known_error": "In our tests on 21 metals, its reflectance near 633 nm missed the measured one by 4 percentage points in the median, but by 19 to 28 in copper, TiN and AuAl₂, and in an earlier test by 38 in VN."}, "notes": ["The spectrum is that of independent particles, without local fields or spin–orbit coupling. The free electrons' damping isn't calculated, but taken as 0.1 eV. The transitions between bands are smeared by 0.1 eV, and their lifetimes, which would smooth peaks and dips, are left out.", "A reflectance is a flat surface's at normal incidence, and the colour is that of its mirror reflection in daylight. They and ε are means over polarisations. The film is free-standing and has that mean ε, and the sunlight is AM1.5G. The sphere is far smaller than the wavelength, and a value for a range is a mean over photon energy. The dip is the lowest clear local minimum from 390 to 750 nm, and its place is only rough.", "These are the figures of the magnetic order that is given, and can change much with that order. The plasma energy and colour can be far off if the moments are false.", "The lowest plasmon is taken as the first energy at which ε₁ rises through zero with an ε₂ under 2, or under 5 if that zero is sharp. The strongest peak of energy loss can lie far higher. Over 8 eV ε₁ often grazes zero, so the plasmon can be many eV wide, and another zero could have counted. Its energy hasn't been tested against measurement.", "The remaining notes are on the crystal's structure and ground state.", "r²SCAN puts the magnetic metals Cr, Fe and Co too low in energy beside many of their compounds, so one that has been made can seem unstable, most of all where that element is among its competing phases.", "r²SCAN can give a metal moments that are too large, or that the real one lacks, and can choose the wrong order."], "values": {"unscreened_plasma_energy_of_free_electrons_eV": 2.88, "least_unscreened_plasma_energy_over_polarisations_eV": 2.76, "polarisation_of_plasmon_and_onset": "along c", "lowest_plasmon_eV": 12.79, "interband_onset_eV": null, "reflectance_percent": {"450 nm": 48, "550 nm": 51, "633 nm": 51, "650 nm": 51}, "permittivity_at_633_nm": {"ε1": 11, "ε2": 23}, "dip_in_reflectance": {"wavelength_nm": 480, "reflectance_percent": 47}, "interband_ε2": {"0.5 eV": 11, "0.75 eV": 7.1, "1 eV": 8.9, "1.25 eV": 13, "1.5 eV": 14, "2 eV": 23, "3 eV": 18, "5 eV": 6.6}, "colour_CIELAB": {"L*": 76, "a*": 0, "b*": 3, "C*": 3}, "sunlight_absorbed_by_an_opaque_piece_percent": 53, "daylight_through_a_10_nm_film_percent": 22, "width_of_hyperbolic_range_eV": 0.0, "absorption_of_a_small_sphere_in_water_um2_per_um3": {"400 to 700 nm": 12, "700 to 1350 nm": 3.4}, "mean_interband_ε2_from_800_to_2500_nm": 10}, "structure": {"cell": {"a": 4.581, "c": 4.468}, "sites": [["Ca", "1a", 0, 0, 0], ["Co", "1d", 0.5, 0.5, 0.5], ["Zn", "2e", 0, 0.5, 0.5], ["Ga", "1c", 0.5, 0.5, 0]], "relaxed_in": "r²SCAN", "starting_structure": "a calculated one from the Alexandria database"}, "ground_state": {"method": "r²SCAN", "program": "dft", "energy_above_hull_meV_per_atom": 149, "magnetic_order": "antiferromagnetic"}, "notes_on_the_results": {"notes": ["The free electrons' plasma energy is 2.88 eV (2.8 across c and 3.1 along c). The plasmon is given for light polarised along c, where the crystal conducts best. That polarisation's ε₁ first rises through zero at 0.65 eV, but with an ε₂ of 12 that is too damped to count as a plasmon. The lowest zero that is sharp, or has little loss, is the plasmon at 12.79 eV.", "Up to 8 eV, the mean ε₂ of the transitions between bands has a local peak of 23 at 2.0 eV. For light polarised along c, the ε₂ of the transitions between bands is already over 1 at 0.3 eV, the lowest energy that is looked at, so no onset is given. A clear window, in which it stays under 1 just above the plasmon, is looked for only where the plasmon lies under 5 eV.", "At 633 nm, depending on the polarisation, it reflects 52% across c and 50% along c, a contrast of 2 points.", "Between 0.5 and 5 eV, a small sphere of it in water absorbs with its most prominent peak at 0.67 eV, where its cross-section for each volume is 6.1 μm² per μm³ and ε is −0.48 + 10i for the polarisation that absorbs most. By 5 eV that cross-section has risen further, to 79. The sphere's plasmon needs ε₁ near −3.5 and a small ε₂.", "From 3.02 eV to 3.16 eV, ε₁ is negative for one polarisation and positive for another. But to count as hyperbolic it has to be larger in size than ε₂ in both, and no such range is 0.05 eV wide. Within that stretch it comes nearest at 3.09 eV, where ε is 1.2 + 17i across c and −1.4 + 19i along c."]}, "run_times": {"this_property": ["r²SCAN single point with independent-particle optics (10 atoms, 8×8×8 k-mesh, 140 bands, k·p interpolation between the k-points, spin-polarised): 1.7 min on 16 vCPUs (Intel Xeon)."]}}